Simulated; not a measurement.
{"material": "Fm-3m Ir(110) on P4₂/nmc Nb₄O₅(100)", "family": "joints between two conductors", "design": {"substrate": "Nb4O5", "film": "Ir", "fit": 1}, "method": "One abrupt interface between two stoichiometric slabs in vacuum, at 0 K, with the film strained to the substrate. Indices are on the axes of each space group's standard setting. Each crystal was relaxed beforehand in r²SCAN+rVV10 in VASP. The learned potential PET-MAD ranked its faces and endings, and with D3 chose the arrangement, and but for magnetic metals and some other magnets set the film's thinning and inner displacements and each slab's far face, which DFT holds as they are. r²SCAN+rVV10 in our DFT code (PAW, 480 eV, dipole correction) relaxed up to 6 Å on each side of the interface, and the same atoms of each slab alone, for up to three pairs of endings. The values are those of the pair with the highest work of separation less the cost of its two cuts, which is the potential's less what the bare slabs gain in DFT.", "check_against_measurements": {"summary": "The works were compared with published values for 30 pairs. The 6 pairs of solid elements, whose values rest on estimated surface energies, were 0.27 J/m² off (root mean square), but the 24 of a metal on a carbide, nitride or boride, mostly measured as liquid drops and then raised by 28% (the median by which the solid metals' calculated surface energies exceed their liquids' measured surface tensions), were 1.3 J/m² too high on average, and their differences hardly beat predicting none (1.15 against 1.26 J/m²). The work functions of 41 faces, nearly all of elements, were 0.31 eV off, and 0.11 eV too low on average. Works between other compounds, and the distance, are unchecked. About a fifth of the library was added after this comparison: most of its magnets, ordered alloys and semimetals, every crystal of over 24 atoms, and those with Pr, Nd or a noble gas.", "properties": {"work of separation": {"bar": "missed, with an error in a change of 1.18 J/m², against a bar of 0.45 and 1.44 for predicting no change", "least_change_taken_as_resolved": "1.45 J/m²"}, "contact potential": {"bar": "missed, with an error in a change of 0.41 eV, against a bar of 0.30 and 0.82 for predicting no change", "least_change_taken_as_resolved": "0.45 eV"}}}, "warnings": ["Nothing tests how far the two crystals would react in time, or whether this interface could be grown. Other faces, endings or oxygen contents can give very different values."], "caution": "Some of these results are doubtful; see the notes after them.", "substrate": {"formula": "Nb4O5", "space_group": "P4_2/nmc", "lattice_lengths_A": [6.645, 6.645, 4.8], "face": "(100)", "cells_in_the_ending": 1, "outer_planes_before_relaxing": "Nb₂O, NbO₂ at 1.4 Å, NbO₂ at 1.9 Å", "on_the_relaxed_bare_face": "each element's outermost atom lies at a depth of 0.0 Å for O and 1.1 Å for Nb", "bare_work_function_eV": 4.24}, "film": {"formula": "Ir", "space_group": "Fm-3m", "lattice_lengths_A": [3.833, 3.833, 3.833], "face": "(110)", "cells_in_the_ending": 1, "outer_planes_before_relaxing": "Ir, Ir at 1.4 Å, Ir at 2.7 Å", "note": "The lattice lengths are the unstrained crystal's, and the bare levels the strained film's.", "bare_work_function_eV": 4.99}, "fit": "3 cells of Ir(110) on 1 of Nb₄O₅(100), with [1-1-2] along [001], in 31.9 Å² and 63 atoms; the film is strained by +2.3% and +0.1% in the plane and −0.4% along its normal", "values": {"work_of_separation_J_per_m2": 4.92, "shortest_distance_across_A": 2.39, "contact_potential_eV": 0.75}, "standard_errors": {}, "definitions": {"work_of_separation_J_per_m2": "The energy to part the interface into two relaxed slabs, with the film still strained.", "shortest_distance_across_A": "The shortest distance between an atom of the substrate and one of the film.", "contact_potential_eV": "The film's work function less the substrate's, on the bare faces that join."}, "search": ["the learned potential PET-MAD, with D3's dispersion, relaxed 30 placings of 3 pairs of endings, and has a work of separation of 4.75 J/m² for this one", "Nb₄O₅ ends, before relaxing and in one cell of its face, in Nb₂O, NbO₂ at 1.4 Å, NbO₂ at 1.9 Å"], "other_endings": ["in the same DFT with Nb₄O₅ ending in NbO₂, Nb₂O at 1.4 Å, NbO₂ at 2.8 Å, which ranks 1.51 J/m² behind: contact potential +0.89 eV and work of separation 3.60 J/m², with a bare work function of 4.10 eV for Nb₄O₅ and Ir–O nearest across (its joined cell's furthest atom, of O, moved 0.77 Å)"], "bonding": "shortest distance across 2.39 Å (Ir–Nb, the film's atom first); contacts within 1.17 times their covalent radii and 0.7 Å of both atoms' shortest: Ir–Nb 25.1 per nm² at 2.39–2.99 Å", "structure": {"cell_A": [[4.8, 0.0, 0.0], [0.0, 6.645, 0.0], [0.0, 0.0, 38.4]], "symbols": "Nb O O O O Nb Nb Nb O Nb O O O O Nb Nb Nb O Nb O O O O Nb Nb Nb O Nb O O O O Nb Nb Nb O Ir Ir Ir Ir Ir Ir Ir Ir Ir Ir Ir Ir Ir Ir Ir Ir Ir Ir Ir Ir Ir Ir Ir Ir Ir Ir Ir", "substrate_atoms": 36, "positions_from_the_learned_potential_A": [[3.83, 3.32, 7.43], [4.72, 1.56, 7.1], [4.73, 5.09, 7.1], [2.4, 1.93, 7.57], [2.4, 4.71, 7.58], [3.42, 0.0, 7.7], [1.03, 5.3, 8.92], [1.03, 1.34, 8.92], [0.03, 3.32, 9.05], [3.41, 0.0, 10.32], [2.41, 1.88, 10.4], [2.41, 4.76, 10.4], [0.01, 1.43, 10.86], [0.01, 5.21, 10.86], [3.79, 3.32, 10.99], [1.42, 4.68, 12.29], [1.42, 1.96, 12.29], [2.4, 0.0, 12.29], [3.82, 3.32, 13.65], [0.0, 1.42, 13.71], [0.0, 5.23, 13.71], [2.39, 1.9, 14.19], [2.39, 4.73, 14.18], [3.38, 6.64, 14.21], [0.99, 5.27, 15.62], [0.98, 1.4, 15.62], [4.71, 3.34, 15.73], [3.41, 6.61, 16.89], [2.4, 1.9, 17.0], [2.42, 4.65, 17.01], [4.69, 1.51, 17.52], [0.04, 5.21, 17.51], [3.8, 3.37, 17.7], [1.4, 4.76, 19.14], [1.33, 1.39, 18.93], [2.46, 6.49, 18.68], [2.24, 2.47, 31.3], [4.64, 2.48, 30.13], [2.24, 2.48, 28.73], [4.63, 2.48, 27.36], [2.23, 2.48, 26.04], [4.64, 2.49, 24.68], [2.26, 2.47, 23.33], [4.69, 2.46, 21.94], [2.37, 2.63, 20.71], [3.84, 4.69, 31.3], [1.44, 4.69, 30.13], [3.84, 4.69, 28.73], [1.43, 4.69, 27.36], [3.83, 4.69, 26.04], [1.45, 4.68, 24.71], [3.83, 4.7, 23.29], [1.44, 4.7, 22.01], [3.97, 4.54, 20.44], [0.64, 0.26, 31.3], [3.04, 0.26, 30.13], [0.64, 0.26, 28.73], [3.03, 0.26, 27.36], [0.63, 0.26, 26.04], [3.01, 0.25, 24.69], [0.61, 0.27, 23.38], [2.95, 0.27, 21.96], [0.44, 0.12, 20.8]], "relaxed_positions_A": [[3.83, 3.32, 7.43], [4.72, 1.56, 7.1], [4.73, 5.09, 7.1], [2.4, 1.93, 7.57], [2.4, 4.71, 7.58], [3.42, 0.0, 7.7], [1.03, 5.3, 8.92], [1.03, 1.34, 8.92], [0.03, 3.32, 9.05], [3.41, 0.0, 10.32], [2.41, 1.88, 10.4], [2.41, 4.76, 10.4], [0.01, 1.43, 10.86], [0.01, 5.21, 10.86], [3.79, 3.32, 10.99], [1.42, 4.68, 12.29], [1.42, 1.96, 12.29], [2.4, 0.0, 12.29], [3.82, 3.32, 13.65], [0.0, 1.42, 13.71], [0.0, 5.23, 13.71], [2.4, 1.9, 14.19], [2.4, 4.73, 14.18], [3.38, 6.64, 14.23], [1.01, 5.28, 15.62], [1.0, 1.38, 15.62], [4.7, 3.34, 15.76], [3.43, 6.61, 16.93], [2.4, 1.89, 17.04], [2.44, 4.66, 17.02], [4.69, 1.51, 17.53], [0.07, 5.23, 17.51], [3.82, 3.39, 17.68], [1.38, 4.8, 19.18], [1.33, 1.43, 18.93], [2.44, 6.51, 18.67], [2.21, 2.46, 31.31], [4.61, 2.46, 30.14], [2.2, 2.47, 28.74], [4.6, 2.47, 27.37], [2.2, 2.47, 26.05], [4.61, 2.47, 24.69], [2.21, 2.46, 23.35], [4.66, 2.44, 21.93], [2.32, 2.61, 20.74], [3.81, 4.68, 31.31], [1.41, 4.68, 30.14], [3.8, 4.68, 28.74], [1.4, 4.68, 27.37], [3.8, 4.68, 26.05], [1.42, 4.67, 24.73], [3.81, 4.69, 23.32], [1.4, 4.68, 22.02], [3.92, 4.54, 20.44], [0.61, 0.25, 31.31], [3.01, 0.25, 30.14], [0.6, 0.25, 28.74], [3.0, 0.25, 27.37], [0.6, 0.25, 26.05], [2.99, 0.25, 24.7], [0.6, 0.25, 23.39], [2.94, 0.26, 21.98], [0.44, 0.11, 20.8]], "largest_force_eV_per_A": 0.063}, "notes_on_the_results": {"warnings": ["Alone, the slab of Nb₄O₅ has rearranged, moving an atom of O by 1.3 Å. Its bare levels are that slab's, and the work is measured against it."]}, "run_times": ["structure search with the learned potential PET-MAD and D3 (63 atoms): 138 s on 16 vCPUs (Intel Xeon).", "r²SCAN+rVV10 relaxation of a slab in our DFT code, 5 runs (27 to 63 atoms): 53 to 375 s each on 16 vCPUs (AMD EPYC, Intel Xeon).", "r²SCAN+rVV10 single point of a slab in our DFT code, 5 runs (27 to 63 atoms): 49 to 156 s each on 16 vCPUs (Intel Xeon)."]}